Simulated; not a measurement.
{"formula": "Sc4Pt2Ag3", "space_group": "P-3m1", "property": "plasma frequency and Fermi velocity", "method": {"name": "r²SCAN", "program": "The DFT code and BoltzTraP2 26.3.1", "known_error": "In our tests on 28 metals, its plasma frequencies missed the measured ones by 13% in the median and were mostly too high, most of all in the magnets Fe and FeSn, at 1.7 and 2.6 times the measured."}, "notes": ["BoltzTraP2 interpolated the bands from 1040 irreducible k-points. The sums over the Fermi surface are at 300 K, without spin–orbit coupling. The plasma frequency is Drude's, unscreened. All electrons are taken to have one mean free path λ, which isn't calculated. Correlations that make electrons heavier are left out."], "structure": {"cell": {"a": 4.636, "c": 9.117}, "sites": [["Sc", "2c", 0, 0, 0.3255], ["Sc", "2d", "1/3", "2/3", 0.1156], ["Pt", "2d", "1/3", "2/3", 0.815], ["Ag", "1a", 0, 0, 0], ["Ag", "2d", "1/3", "2/3", 0.4956]], "relaxed_in": "r²SCAN", "starting_structure": "a calculated one from the Alexandria database"}, "values": {"plasma_frequency_eV": 3.31, "rms_fermi_velocity_1e5_m_per_s": 3.52, "resistivity_times_mean_free_path_1e-16_ohm_m2": 17.7, "lowest_plasma_frequency_eV": 2.5, "highest_plasma_frequency_eV": 3.65, "resistivity_times_mean_free_path_along_best_axis_1e-16_ohm_m2": 14.7, "resistivity_times_mean_free_path_along_worst_axis_1e-16_ohm_m2": 29.5}, "ground_state": {"method": "r²SCAN", "program": "dft", "energy_above_hull_meV_per_atom": 74, "magnetic_order": "none"}, "notes_on_the_results": {"notes": ["The plasma frequency is 3.65 eV in the ab plane and 2.50 along c, with a root mean square of 3.31. On their own k-mesh, these sums have 0.64 states per eV and atom at the Fermi level.", "The resistivity times λ is 14.7 × 10⁻¹⁶ Ω m² in the ab plane and 29.5 along c, with a harmonic mean of 17.7."]}, "run_times": {"this_property": ["r²SCAN single point with band energies (9 atoms, 375 k-points, bands at 58 k-points): 27 s on 4 vCPUs (Intel Xeon).", "r²SCAN single point with band energies, 6 runs (9 atoms, 375 k-points): from 11 s (bands at 396 k-points) to 23 s (bands at 320 k-points) on 16 vCPUs, summing to 95 s.", "BoltzTraP2, band interpolation and Boltzmann transport, 4 runs (9 atoms, 5 bands): from 3 s (58 irreducible k-points) to 8 s (1,040 irreducible k-points) on 4 vCPUs (AMD EPYC), summing to 18 s.", "Together these used 28 vCPU-minutes."]}}